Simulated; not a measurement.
{"formula": "Hf2Mn3Ir", "space_group": "R-3m", "property": "magnetic moments under pressure", "method": {"name": "r²SCAN, from cells of slightly less and more volume with the shape and atoms relaxed, at 0 K", "program": "dft", "known_error": "In our tests of r²SCAN on three strongly magnetic metals, the net moment's fall with pressure was within 12% of the measured one in two of them, but three times too small in YFe₂, and in 29 crystals whose d ln m/d ln V was 1 or more, another meta-GGA found no magnetic order in half, and typically differed by a factor of two in the rest."}, "notes": ["r²SCAN can give V, Cr or Mn moments that are too large, or that the real metal lacks, and may then make it far too soft. In one test, on ten metals in which a third or more of the atoms were of those elements and had at least 1 μB, three bulk moduli were 24 to 43% below the measured ones, and the rest within 18%.", "The values leave out spin–orbit coupling.", "The remaining notes are on the crystal's structure and ground state.", "A non-collinear magnetic order, of which none was calculated, may be lower.", "r²SCAN can give a metal moments that are too large, or that the real one lacks, and can choose the wrong order.", "r²SCAN's large moments on Mn made several metals' volumes over 5% too large in our tests."], "caution": "The crystal's structure or ground state is in some doubt; see the notes after the results.", "structure": {"cell": {"a": 5.079, "c": 12.839}, "sites": [["Hf", "6c", 0, 0, 0.3753], ["Mn", "9d", 0.5, 0, 0.5], ["Ir", "3a", 0, 0, 0]], "relaxed_in": "r²SCAN", "starting_structure": "a calculated one from the Alexandria database"}, "values": {"log_moment_slope_with_log_volume": 1.4, "hydrostatic_bulk_modulus_GPa": 138}, "ground_state": {"method": "r²SCAN", "program": "dft", "energy_above_hull_meV_per_atom": 0, "magnetic_order": "antiferromagnetic", "kind_of_order_is_decided_in_this_method": false}, "notes_on_the_results": {"notes": ["With 2% less and more volume (steps of 0.02 in ln V), and the shape and atoms relaxed, in the same magnetic order, the pressure changes by +2.89 and −2.63 GPa, which is a bulk modulus of 138 GPa. Each 1% of volume changes a by 0.36% and c by 0.28%.", "The integral of the spin density's size, which is 1.80 μB per atom, changes by −2.82% when squeezed and by +2.76% when stretched, so d ln m/d ln V is 1.40.", "The remaining notes are on the crystal's structure and ground state.", "The magnetic order is undecided, since the lowest states are too close to rank with confidence.", "In its magnetic order, a distortion strains the crystal by up to 0.8% and shifts atoms by up to 0.05 Å, which is averaged out in the structure that is given."]}, "run_times": {"this_property": ["r²SCAN relaxation in a fixed cell, 7 runs (12 atoms, 500 k-points, spin-polarised): from 77 s (1 step) to 3.6 min (4 steps) on 16 vCPUs, summing to 19 min."]}}